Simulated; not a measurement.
{"property": "adsorption energy", "adsorbate": "SiMe3Cl", "adsorbate_name": "chlorotrimethylsilane", "adsorbate_formula": "C3H9ClSi", "surface": "Ru(0001), with a full layer of H in fcc hollows", "series": ["Adsorption of trimethylsilyl compounds, Me3SiX, on Ru(0001), with a full layer of H in fcc hollows, changing the group X", "Adsorption of the methylchlorosilanes on Ru(0001), with a full layer of H in fcc hollows, changing the number of Cl", "Adsorption of SiMe3Cl on Ru(0001), changing how the surface is ended"], "definition": "The energy of the slab with one adsorbate, less those of the relaxed clean slab and the free adsorbate, so that a negative one means binding. It has no zero-point, thermal or spin–orbit term.", "method": "Plane-wave PAW DFT in our DFT code, with a dipole correction and Gaussian smearing of 0.2 eV, extrapolated to none. r²SCAN+rVV10 relaxed the slabs at a cutoff of 570 eV with a shifted 2×2 mesh, and their energies are single points with a shifted 3×3 mesh. rev-vdW-DF2 and vdW-DF2 each relaxed the lowest structure and its references again, with no search of its own (so a looser form may be lower in it) and with the slab scaled to its own lattice, at 510 eV (570 for vdW-DF2). VASP 6.6.1 repeated the main single points at 600 eV, from two starts of the spins and with a free moment. In at least one of VASP's single points the second start didn't finish, so the first was taken. The free adsorbate is in a box, at Γ with 0.01 eV of smearing, relaxed from a conformer that the learned potential OrbMol chose. Our DFT code's cutoffs are the middle of a smooth edge, and its single points have its search for lower electronic states. The slab's runs have no spin.", "slab": "The slab was cut from the bulk crystal, with 4 atomic layers. The lowest 2 are held at the bulk's places. Its cell has 64 Ru and 16 H, and one adsorbate on one side, which is 0.99 per nm².", "search": "The learned potential PET-MAD with D3 and another learned potential proposed poses from 240 starts and 48 further moves. DFT took a few steps in 10 trials, and went on to relax 4. The search was for the whole molecule, and didn't look for its reactions, whose products may lie much lower. Starts were put in contact, so a barrier may lie between the gas and a structure here.", "known_errors": "This sort of face wasn't checked against measurements. On others r²SCAN+rVV10 mostly bound small adsorbates too strongly, with mean errors of 23% for atoms, radicals and CO on bare metals, 31% for other molecules there and 41% on bare conducting compounds. Against the RPA on its own structures, on Cu, Ru, Mo and TiN, r²SCAN+rVV10 bound molecules more strongly by 0.42 eV on average (44%, in 38 cases), and atoms and radicals by 0.45 eV (12%, in 17). rev-vdW-DF2 did so by 21% and 13%. In 70 random cases, two searches that were at least as thorough as this one differed by over 0.05 eV in five (by up to 1.2 eV, or about 50%), and in a sixth only one of them found a minimum with the molecule whole. So a lower structure is missed in a few per cent or more. In 25 cases, 1.3 to 2 times the area moved the energy by 0.02 eV on average (1%), and 0.19 at most. On ten metallic faces two more held layers moved CO's and O's energies by 0.06 eV on average (2%), and by 0.13 at most.", "adsorption_energy_eV": {"r²SCAN+rVV10": -0.43, "rev-vdW-DF2": -0.37, "vdW-DF2": -0.37, "r²SCAN+rVV10 in VASP": -0.44}, "agreement": "The 3 functionals agree on the sign. They span 0.06 eV, or 14% of r²SCAN+rVV10's value.", "in_r²SCAN+rVV10": {"geometry": {"about": "A bond here is a distance within 0.4 Å of the sum of two covalent radii, or 0.3 Å with H.", "binding": "No atom of it is within bonding distance of the surface, and it has no ordinary hydrogen bond.", "pair_that_comes_nearest_to_a_bond_ang": {"adsorbate Cl to surface Ru": 3.79}, "height_of_its_lowest_Cl_over_the_outermost_Ru_ang": 3.77, "largest_move_in_the_slab_but_for_H_ang": {"Ru": 0.0}, "shortest_distance_to_its_periodic_images_ang": 5.92}, "parts_of_the_energy_eV": {"straining_the_slab": 0.0, "straining_the_adsorbate": 0.0, "between_its_periodic_images_without_the_slab": -0.01, "joining_the_two_in_those_shapes": -0.42}, "rVV10's_term_within_the_whole_eV": -0.35, "bader_charges_e": {"net_on_the_adsorbate's_atoms": -0.01}, "dipole_of_the_free_adsorbate_debye": 2.26, "work_function_clean_and_covered_eV": [5.08, 4.64], "d_band_centre_of_the_clean_site_from_the_fermi_level_eV": {"Ru": -1.82}, "other_relaxed_structures": [{"binding": "No atom of it is within bonding distance of the surface, and it has no ordinary hydrogen bond.", "energy_from_the_same_zero_eV": -0.38}], "structure": {"about": "In Å, from the slab's nearest atom, with z along the outward normal.", "cell_ang": [[10.788, 0.0, 0.0], [-5.394, 9.343, 0.0], [0.0, 0.0, 28.0]], "adsorbate": ["Si -2.72 1.52 3.68", "C -1.16 0.66 3.13", "H -0.29 1.11 3.60", "H -1.18 -0.40 3.39", "H -1.04 0.74 2.05", "C -2.98 1.37 5.51", "H -2.17 1.85 6.05", "H -3.92 1.83 5.81", "H -3.01 0.32 5.81", "C -2.75 3.30 3.13", "H -3.69 3.78 3.38", "H -1.94 3.86 3.60", "H -2.61 3.37 2.04", "Cl -4.32 0.56 2.75"], "nearest_atoms_of_the_slab": ["H 0.00 0.00 0.00", "H -2.70 4.68 0.00", "H -1.36 2.34 0.01", "H -4.05 2.36 0.01", "H -2.69 0.00 0.01", "H -5.42 -0.01 0.00", "Ru -2.71 3.12 -1.03", "Ru -1.36 0.78 -1.03", "H 1.34 2.34 0.01", "H -0.01 4.67 0.01", "H -5.40 4.67 0.01", "H -1.35 -2.33 0.01", "Ru -4.05 0.79 -1.03", "Ru 1.34 0.79 -1.03"]}}, "as_the_other_functionals_relaxed_it": {"rev-vdW-DF2": {"lattice_longer_by_percent": 0.5, "distance_from_its_H_to_Ru_ang": 3.13}, "vdW-DF2": {"lattice_longer_by_percent": 3.6, "distance_from_its_H_to_Ru_ang": 3.24}}, "orbital_levels_from_the_vacuum_eV": {"about": "An empty level within 1.2 eV of the vacuum is left out.", "r²SCAN+rVV10": {"free_adsorbate": {"highest_filled": -7.3}}}, "runs_below": "They are those on the slab with its adsorbate, and any that ran out of memory. The references' had like inputs, and are left out with their warnings. The first steps were stopped after six on purpose, which our DFT code can call a failure.", "run_times": ["relaxations with a learned potential, and not DFT (94 atoms): 10 s on one shared H100.", "search for poses with the learned potential PET-MAD-S 1.6.0 and D3 (94 atoms): 988 s on 16 vCPUs (AMD EPYC).", "r²SCAN+rVV10 first steps from several poses in our DFT code, 3 runs (94 atoms): 699 to 1,303 s each on 8 vCPUs (AMD EPYC).", "r²SCAN+rVV10 relaxation in our DFT code (94 atoms): 78 s on 8 vCPUs (AMD EPYC).", "r²SCAN+rVV10 single point in our DFT code, 4 runs (94 atoms): 381 to 475 s each on 8 vCPUs (AMD EPYC).", "rev-vdW-DF2 relaxation in our DFT code (94 atoms): 223 s on 8 vCPUs (AMD EPYC).", "rev-vdW-DF2 single point in our DFT code (94 atoms): 115 s on 8 vCPUs (AMD EPYC).", "vdW-DF2 relaxation in our DFT code (94 atoms): 1,248 s on 8 vCPUs (Intel Xeon).", "vdW-DF2 single point in our DFT code (94 atoms): 141 s on 8 vCPUs (AMD EPYC)."]}